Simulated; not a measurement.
{"formula": "Ce2Pa2O7", "space_group": "Fd-3m", "property": "Bader charges", "method": {"name": "r²SCAN, with Bader's analysis of the density", "program": "our DFT code", "known_error": "In our tests on over 100 crystals, our DFT code's and VASP's mean charges of an element differed by 0.01 e in the median, and by about 0.3 e at most, in perchlorates, where our DFT code's match a calculation with all the electrons."}, "notes": ["A Bader charge is not an oxidation state: in a salt it's usually smaller, and in an alloy it also counts how the atoms share the space.", "Our own script averages the atoms' charges, and gives any maximum of the density on a bond between two like atoms of a non-metal or metalloid to those atoms.", "The values leave out spin–orbit coupling.", "The remaining notes are on the crystal's structure and ground state.", "Few compounds of Pa have been made, so a missing competing phase is likelier than usual.", "r²SCAN leaves the 4f electron of trivalent Ce at the Fermi level, which can make an insulator a metal. A partly filled 4f shell has several states in r²SCAN, and a calculation can end in one that is up to 0.1 eV per atom above the lowest.", "The ground state's two gaps alone don't show whether spin–orbit coupling has inverted the bands.", "Beside the open 4f shell of trivalent Ce, Eu or Yb, the gap in r²SCAN usually opens at the 4f levels, and was 4 to 8 times too narrow in our tests on five oxides.", "With spin–orbit coupling a gap in r²SCAN is usually too narrow, unless the bands are inverted, so it needn't be nearer the real one than the gap without.", "r²SCAN can choose the wrong magnetic order, or give one to a crystal that really has none."], "values": {"mean_charges_e": {"Ce": 2.15, "Pa": 2.5, "O": -1.33}, "mean_basin_volumes_Å3": {"Ce": 17.3, "Pa": 18.8, "O": 13.6}, "electrons_outside_the_atoms_per_formula_unit": 0.03}, "structure": {"origin_choice": 2, "cell": {"a": 11.035}, "sites": [["Ce", "16c", 0, 0, 0], ["Pa", "16d", 0.5, 0.5, 0.5], ["O", "8a", 0.125, 0.125, 0.125], ["O", "48f", 0.3976, 0.125, 0.125]], "relaxed_in": "r²SCAN", "starting_structure": "a calculated one from the Alexandria database"}, "ground_state": {"method": "r²SCAN", "program": "our DFT code", "energy_above_hull_meV_per_atom": 3, "magnetic_order": "antiferromagnetic"}, "notes_on_the_results": {"notes": ["The density has maxima away from the nuclei, whose 0.03 electrons per formula unit belong to no atom."]}, "run_times": {"this_property": ["Our DFT code, r²SCAN single point with Bader charges (22 atoms, 5×5×5 k-mesh, spin-polarised): 2.3 min on 16 vCPUs (Intel Xeon)."]}}